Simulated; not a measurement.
{"formula": "Cu2HgSiTe3S", "space_group": "Cm", "property": "point defect", "of": {"defect": "F on Te's site", "site": ["Te", "2a", 0.6353, 0, 0.1895]}, "method": {"name": "r²SCAN+rVV10 supercell at one k-point, searched from several starting structures in PBEsol, corrected for its size, and set against HSE06's band edges", "program": "VASP 6.6.1, with our DFT code for the band edges and the permittivity, and pydefect 0.10.1 for the correction"}, "notes": ["Charges from +1 to −1 were calculated, in a supercell of 48 atoms whose images lie 11.0 Å apart. There, at one mean-value k-point, away from Γ, VASP relaxed 13 defect structures with PBEsol, and then, with r²SCAN+rVV10, the best at each charge that the defect held. A relaxation stops, often at its first step in the second functional, once it is predicted to gain under 4 meV more in the first or 8 meV in the second, and that gain is counted. One that runs out of steps may have up to 50 meV left. The size correction (after Kumagai and Oba) uses a static permittivity of 12.1 to 16.6 by axis, from our DFT code's perturbation theory with r²SCAN. That functional gives this crystal a direct gap of only 0.38 eV, so the permittivity is a rough one, from a coarse k-mesh that avoids the points of high symmetry. Of two sites it is on the one that is lowest at a charge of +1, by 0.18 eV in PBEsol. Its other charges were started only there, and on another site its levels may differ.", "F₂ is taken as no richer than at 1000 K and 1 bar, and all else is at 0 K.", "Only the nearest neighbours are listed, so longer bonds may be left out.", "The remaining notes are on the crystal's structure and ground state.", "r²SCAN+rVV10 puts Cu's and Ag's filled d levels too high, so such a compound's gap is typically 0.6 to 1.1 eV too narrow, and can close."], "caution": "Some of these results are doubtful; see the notes after them.", "values": {"host_band_gap_eV": 0.79, "stable_charges": [1, -1], "further_charges_may_be_stable": true, "transition_levels": [{"charges": "+1/-1", "above_valence_band_eV": 0.47, "below_conduction_band_eV": 0.32}], "formation_energy_with_fermi_level_at_valence_band_top_eV": {"+1": 0.97, "-1": 1.91}, "formation_energy_with_fermi_level_in_mid_gap_eV": 1.37, "growth_for_these_energies": {"favours_the_defect": "most", "chemical_potentials_from_elements_at_0_K_eV": {"F": -4.19, "Te": -0.13}, "in_equilibrium_with": ["the phases into which the crystal would decompose, in its place", "solid Cu₄Si from our own calculations", "solid SiS₂ from the Materials Project", "solid Cu₅Si₂S₇ (structure by analogy)", "solid Cu₃SiTe₄ from Alexandria", "solid SiF₄ from the Materials Project"]}}, "structure": {"cell": {"a": 8.411, "b": 8.466, "c": 7.002, "beta": 125.91}, "sites": [["Cu", "4b", 0, 0.2233, 0], ["Hg", "2a", 0.5018, 0, 0.4775], ["Si", "2a", 0.0093, 0, 0.455], ["Te", "2a", 0.6353, 0, 0.1895], ["Te", "4b", 0.1296, 0.2261, 0.7465], ["S", "2a", 0.0992, 0, 0.2227]], "relaxed_in": "r²SCAN+rVV10", "starting_structure": "a calculated one from the Open Quantum Materials Database"}, "ground_state": {"method": "r²SCAN+rVV10", "program": "our DFT code", "energy_above_hull_meV_per_atom": 45, "magnetic_order": "none"}, "notes_on_the_results": {"notes": ["Aligned by the mean electrostatic potential, HSE06's valence-band top lies 0.44 eV below r²SCAN+rVV10's, and its conduction-band bottom 0.13 eV above r²SCAN+rVV10's, whose gap is 0.22 eV with the supercell's settings. These values leave out spin–orbit coupling, which narrows the ground state's gap by 0.06 eV. Unless it is said below, a deep level stays put while those edges move, so its depth changes by that edge's shift.", "The level (+1/−1) is where those two charges cross, but the charge 0 may be stable between them, since not every starting structure settled in the search for a distortion that traps its electron. The charge of −1 may not be stable at all, since the state at a charge of 0 may lie lower.", "At a charge of +1, it has 1 Si at 1.61 Å, where Te had 1 Si at 2.55 Å, 2 Cu at 2.60 Å and 1 Hg at 2.83 Å (of which 2 Cu are now 3.67 Å away and 1 Hg is now 3.93 Å away), and lies 1.0 Å off the site. At a charge of −1, it has 1 Si at 1.62 Å and 1 Hg at 2.66 Å, where Te had 1 Si at 2.55 Å, 2 Cu at 2.60 Å and 1 Hg at 2.83 Å (of which 2 Cu are now 3.45 to 3.49 Å away), and lies 1.3 Å off the site, and one Hg atom has moved 1.8 Å towards the defect's site.", "These energies put the crystal 45 meV per atom above its competing phases of other formulas, so it is taken as level with them, which narrows the chemical potentials' range or fixes them.", "Not every starting structure settled in the search for a distortion that traps an electron at a charge of +1, so a lower state at a charge of 0 may have been missed.", "These further numbers aren't settled. By r²SCAN+rVV10's own states, at +1, 0 and −1, (+1/0) lies 0.22 eV inside the conduction band. A carrier in a wide orbital is counted from its band edge there, and moves with it from r²SCAN to HSE06. The energy of so spread a hole depends on the cell. At its one k-point, the perfect crystal's highest filled level lies 0.39 eV below the valence-band top."], "on_the_method": {"known_error": "Twenty donors' levels were 0.15 eV from measured ones on average, but the seven deeper than 0.1 eV were 0.4 off and the worst 1.4; formation energies were 0.5 eV off for Schottky and Frenkel pairs, nearly all in halides, and a like calculation of neutral oxygen vacancies was 0.8 eV off."}}, "run_times": {"this_property": ["Our DFT code, r²SCAN single point, 2 runs (8 atoms): 10 s (48 k-points) and 29 s (200 k-points) on 4 vCPUs (AMD EPYC).", "Our DFT code, r²SCAN single point with band energies (8 atoms, 120 k-points, bands at 172 k-points): 16 s on 16 vCPUs (AMD EPYC).", "Our DFT code, r²SCAN single point with band energies (8 atoms, 120 k-points, bands at 10 k-points): 18 s on 4 vCPUs (AMD EPYC).", "Our DFT code, HSE06 single point with band energies, 2 runs (8 atoms, 75 k-points): 2.0 min (bands at 2 k-points) and 2.6 min (bands at 5 k-points) on 16 vCPUs (AMD EPYC).", "Our DFT code, HSE06 single point (8 atoms, 75 k-points): 38 s on 16 vCPUs (AMD EPYC).", "Our DFT code, r²SCAN single point with band energies (8 atoms, 100 k-points, bands at 4 k-points): 21 s on 4 vCPUs (Intel Xeon Platinum 8488C).", "Our DFT code, r²SCAN DFPT permittivity and Born charges with their ground state (8 atoms, 45 k-points): 9.5 min on 4 vCPUs (Intel Xeon 6975P-C).", "Our DFT code, r²SCAN DFPT Γ-point phonons with their ground state (8 atoms, 45 k-points): 36 min on 4 vCPUs (AMD EPYC 9R45).", "pydefect, finite-size charge corrections, 12 runs: 2 to 3 s each on 4 vCPUs (AMD EPYC), summing to 32 s.", "Its runs, timed or not, include those on the perfect crystal, and any on an element, but not those behind its hull of competing phases."]}}